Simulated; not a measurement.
{"formula": "Zn2Mo3O8", "space_group": "P6_3mc", "property": "Bader charges", "method": {"name": "r²SCAN+U (U = 2.7 eV on Mo), with Bader's analysis of the density", "program": "our DFT code", "known_error": "In our tests on over 100 crystals, our DFT code's and VASP's mean charges of an element differed by 0.01 e in the median, and by about 0.3 e at most, in perchlorates, where our DFT code's match a calculation with all the electrons."}, "notes": ["Sites are numbered by element in the order of the structure's list, and are given only where an element's atoms differ by 0.05 e or more.", "A Bader charge is not an oxidation state: in a salt it's usually smaller, and in an alloy it also counts how the atoms share the space.", "Our own script averages the atoms' charges, and gives any maximum of the density on a bond between two like atoms of a non-metal or metalloid to those atoms.", "The remaining notes are on the crystal's structure and ground state.", "In our tests on oxides, the gap in r²SCAN with a U missed measured ones by 0.5 eV on average, and was about as often too wide as too narrow.", "A U works against bonds between atoms of Mo or W, and favours moments in their place: in our tests with r²SCAN, it removed the pairs of MoO₂'s measured structure, and took the real La₂Mo₂O₇ from 9 to 67 meV per atom above the hull. This crystal has such bonds, so its energy above the hull is probably too high."], "structure": {"cell": {"a": 5.773, "c": 9.91}, "sites": [["Zn", "2b", "1/3", "2/3", 0], ["Zn", "2b", "1/3", "2/3", 0.4318], ["Mo", "6c", 0.1454, 0.8546, 0.6982], ["O", "2a", 0, 0, 0.0554], ["O", "2b", "1/3", "2/3", 0.8039], ["O", "6c", 0.1669, 0.8331, 0.3146], ["O", "6c", 0.4882, 0.5118, 0.5831]], "relaxed_in": "r²SCAN+U (U = 2.7 eV on Mo)", "starting_structure": "a measured one from the Crystallography Open Database"}, "values": {"mean_charges_e": {"Zn": 1.4, "Mo": 2.16, "O": -1.16}, "charges_of_unlike_sites_e": {"Zn1": 1.36, "Zn2": 1.43, "O1": -1.01, "O2": -1.24, "O3": -1.09, "O4": -1.25}, "mean_basin_volumes_Å3": {"Zn": 9.6, "Mo": 9.9, "O": 11.8}}, "ground_state": {"method": "r²SCAN+U", "program": "our DFT code", "energy_above_hull_meV_per_atom": 94, "magnetic_order": "none"}, "run_times": {"this_property": ["Our DFT code, r²SCAN+U single point with Bader charges (26 atoms, 196 k-points): 1.7 min on 4 vCPUs (Intel Xeon)."]}}